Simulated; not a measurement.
{"formula": "MnTeSe4", "space_group": "C2/m", "property": "electric field gradients and quadrupole couplings", "method": {"name": "r²SCAN+rVV10", "program": "dft", "known_error": "In our tests on 74 crystals, none a known magnet or with a U, 83 quadrupole couplings lay typically 10% from the measured ones, but small ones can be far off, and in four salts with nearly degenerate d orbitals Fe's Mössbauer splittings were mostly 1.6 to 3 times too large."}, "notes": ["The gradients are for atoms at rest. Vzz is the tensor's principal value of largest size. A coupling is the size of eQVzz/h, for the isotope's tabulated quadrupole moment Q (Stone, IAEA, INDC(NDS)-0833, 2021). A site's number counts its element's sites in the structure's order.", "Spin–orbit coupling is left out, which can move the gradients at and beside Te. In our tests it moved some heavy elements' by next to nothing, and Bi's in Bi₂Se₃ by over half.", "The gradients are those of the magnetic state, whose order, uneven filling of the orbitals or slight distortion can give a site a gradient or an asymmetry that the structure's symmetry forbids. Where it makes a site's atoms differ, the largest is given. An NQR line leaves out the hyperfine field of that order, which would split it.", "The remaining notes are on the crystal's structure and ground state.", "Without a U, r²SCAN+rVV10 can turn an insulating sulfide or selenide with moments into a metal, as r²SCAN did GaV₄S₈ in our tests, though most such metals had no gap in HSE06 either.", "r²SCAN+rVV10 can give a metal moments that are too large, or that the real one lacks, and can choose the wrong order."], "caution": "Some of these results are doubtful; see the notes after them.", "values": {"sites": {"Mn": {"Vzz_1e21_V_per_m2": 0.83, "asymmetry": 0.48, "Vzz_axis": "at 70° to its shortest bond (to Se)", "isotope": "55Mn", "quadrupole_coupling_size_MHz": 6.64, "highest_NQR_line_MHz": 1.91}, "Te": {"Vzz_1e21_V_per_m2": 6.13, "asymmetry": 0.25}, "Se1": {"Vzz_1e21_V_per_m2": -10.5, "asymmetry": 0.96}, "Se2": {"Vzz_1e21_V_per_m2": 11.1, "asymmetry": 0.38}}}, "structure": {"cell": {"a": 13.494, "b": 3.736, "c": 6.57, "beta": 118.49}, "sites": [["Mn", "2a", 0, 0, 0], ["Te", "2d", 0, 0.5, 0.5], ["Se", "4i", 0.1319, 0, 0.8286], ["Se", "4i", 0.377, 0, 0.7373]], "relaxed_in": "r²SCAN+rVV10", "starting_structure": "a calculated one from the Alexandria database"}, "ground_state": {"method": "r²SCAN+rVV10", "program": "dft", "energy_above_hull_meV_per_atom": 50, "magnetic_order": "ferromagnetic"}, "notes_on_the_results": {"notes": ["By Löwdin's projections, Mn's d orbitals hold 5.42 electrons, and dxy + dx²−y² − (dxz + dyz)/2 − dz² is +0.01, with z along the axis of Vzz. These counts move charge from anions to cations, so they compare only between sites with like neighbours, and to about 0.03 electron. A positive imbalance makes Vzz more positive, but uneven p orbitals, which aren't counted, often outweigh it.", "At Te, Se1 and Se2, a coarser mesh of k-points may change the gradient by up to a quarter, or by 0.04 × 10²¹ V/m² where it is small.", "Where the asymmetry is near 1, Vzz's sign and axis say little."]}, "run_times": {"this_property": ["r²SCAN+rVV10 single point with electric field gradients, 2 runs (6 atoms, spin-polarised): 79 s (1,296 k-points) and 2.7 min (3,024 k-points) on 16 vCPUs (AMD EPYC).", "r²SCAN+rVV10 single point (6 atoms, 768 k-points, spin-polarised): 57 s on 16 vCPUs (AMD EPYC).", "Together these used 79 vCPU-minutes."]}}